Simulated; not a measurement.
{"property": "XPS core-level shifts at a defect", "host": "diamond", "formula": "C", "space_group": "Fd-3m", "defect": "Sn on a site of C next to an interstitial H", "symbol": "Sn_C–H_i(+1)", "charge": 1, "series": ["Core-level shifts of Sn in diamond", "Core-level shifts of the host's atoms around a guest on a site of C next to an interstitial H in diamond"], "method": "Every value is calculated by DFT, and not measured, in the plane-wave PAW program VASP 6.6.1. The cell has 216 sites, on a lattice from r²SCAN in our DFT code, with one mean-value k-point, a cutoff of 410 eV and the PAW files C, H and Sn_d. The start is the lowest state of this charge in an earlier search of many sites, shapes and spins, in r²SCAN and HSE06. Its relaxation is in the meta-GGA r²SCAN, as a closed shell. That state's bonds, charges and core levels are used to choose at most three atoms, within 5.5 Å of the defect. On that structure, r²SCAN, the screened hybrid HSE06 and the GGA PBEsol give each one's binding energy as the difference of two total energies (ΔSCF), without and with a whole core hole. Its electron leaves the cell, the valence electrons relax, and the atoms and the other core electrons are held. The hole has no spin, and there is no spin–orbit coupling. Such an energy holds a constant of the PAW file, so only its shift is given, from a reference in the same supercell. Our own code aligns each cell with the perfect one by its far atoms' core levels, and takes out the potential of a charged defect's images, as Kumagai and Oba's point charges (Phys. Rev. B 89, 195205) in the crystal's calculated static permittivity. The warm-ups start from neutral atoms' density, which in a charged cell draws a harmless warning from VASP's mixer (BRMIX).", "definitions": "A positive shift is to a higher binding energy. It's that between two peaks of one sample, with one Fermi level, in the limit of few defects. A defect that moves the Fermi level also moves all the peaks together, which isn't counted. A charged defect's own potential is counted, with no screening by free carriers or by a nearby defect of the other sign. The initial-state part is from the Kohn–Sham core level in the ground state, and the screening part is the rest, which is negative where the electrons screen the hole better than at the reference. The final state is the one that an SCF with a closed shell reached, and there are no satellites, widths or intensities. Few atoms lie beside a dilute defect, so a shift doesn't show that its peak could be seen. A small v is a vacancy.", "lab_check": "This method missed its lab check, whose mark was a mean miss of 25%. On 36 shifts of a host's atom with one or two known bonds changed, r²SCAN's mean miss was 0.63 eV, or 56% of the measured shifts' mean size (59% in HSE06 and 52% in PBEsol). Of the 34 that were measured at 0.3 eV or more, it gave 33 the right sign and 1 almost no shift, but it gave the smaller shift of Si–H in silicon the wrong sign. All are lines of O, C, Si, Ge or As, so no metal's line was checked, and none was measured at a lone defect in a bulk crystal. They are of the same bond at a surface, at an interface or in a film, where its strain, screening and charge differ. Our shift was too large in 13 of the 14 where our defect was charged (mostly O–H), and too small in 15 of the 22 where it was neutral. On 6 shifts between two forms of a guest, mostly in heavily doped or implanted samples, r²SCAN's mean miss was 2.55 eV (89%), with every sign right. Most of that miss is from two shifts in SiO₂ between forms of opposite charge, which it made about 2.5 times too large.", "known_error": "In our tests in r²SCAN, a cell about twice as large moved 35 shifts at 16 charged defects by a mean 0.02 eV (1.5% of their mean size) and at most 0.08, and 12 shifts at 6 neutral ones by a mean 0.04 eV (6%) and at most 0.15, at a deep defect in silicon. A cutoff of 600 eV with harder PAW files for the light elements moved 20 shifts by a mean 0.01 eV (0.7%). Like atoms' core levels in the perfect cells differ by up to 0.04 eV, and mostly by under 0.01, so a shift of under 0.1 eV means little. Searching 61 defects again, with three times the random moves, found a lower state at 7 of their 183 stable charges (4%).", "notes": ["H has no core level.", "With one k-point, atoms that should be alike beside a deep defect in silicon can differ in their places and shifts, and the most shifted of them is the one given. This host has shown the same error."], "lines": [{"line": "Sn 3d", "atom": "Sn2", "which": "the defect's own Sn", "neighbours_in_r²SCAN": "7 C at 1.88 to 2.57 Å", "against": "the line of Sn_C(0) in the same crystal", "shift_eV": {"r²SCAN": 1.81, "HSE06": 1.87, "PBEsol": 1.76}, "agreement_between_methods": "The three methods agree on the sign. They span 0.11 eV, or 6% of their mean size.", "parts_in_r²SCAN_eV": {"initial_state": 1.78, "screening": 0.03}, "alignment_and_images_included_in_r²SCAN_eV": 0.64, "reference_sites_in_r²SCAN": [{"neighbours": "4 C at 1.88 Å"}]}, {"line": "C 1s", "atom": "C3", "which": "the C whose bonds the defect changes most, or one of several such, which is on or near a site of its own, 1.0 Å from the nearest part of the defect", "neighbours_in_r²SCAN": "1 H at 1.03 Å, 3 C at 1.55 Å and 1 Sn at 1.95 Å", "against": "the line of C in the perfect crystal", "shift_eV": {"r²SCAN": 0.57, "HSE06": 0.57, "PBEsol": 0.6}, "agreement_between_methods": "The three methods agree on the sign. They span 0.03 eV, or 5% of their mean size.", "parts_in_r²SCAN_eV": {"initial_state": 0.67, "screening": -0.1}, "alignment_and_images_included_in_r²SCAN_eV": 0.84, "reference_sites_in_r²SCAN": [{"neighbours": "4 C at 1.54 Å"}]}, {"line": "C 1s", "atom": "C9", "which": "of the C at and around the defect, the one with the largest initial-state shift, which is on or near a site of its own, 1.8 Å from the nearest part of the defect", "neighbours_in_r²SCAN": "4 C at 1.54 to 1.55 Å and 1 Sn at 2.57 Å", "against": "the line of C in the perfect crystal", "shift_eV": {"r²SCAN": 1.43, "HSE06": 1.49, "PBEsol": 1.41}, "agreement_between_methods": "The three methods agree on the sign. They span 0.08 eV, or 6% of their mean size.", "parts_in_r²SCAN_eV": {"initial_state": 1.59, "screening": -0.16}, "alignment_and_images_included_in_r²SCAN_eV": 0.83, "reference_sites_in_r²SCAN": [{"neighbours": "4 C at 1.54 Å"}]}], "structure_in_r²SCAN": {"shape": "One H lies between the sites, with 1 C at 1.03 Å. One Sn lies on a 4-fold site of C, with 7 C at 1.88 to 2.57 Å. Those two atoms are 2.98 Å apart.", "largest_force_eV_per_Å": 0.03, "triplet_above_the_closed_shell_at_this_structure_and_k_point_eV": 3.29, "nearest_and_most_shifted_atoms": {"columns": "atom, x, y and z (Å from the defect's middle), and initial-state shift (eV; C 1s and Sn 3d) from its own site in the perfect crystal, or for one of the defect's own atoms from its reference", "rows": ["H1 -0.862 0.862 -0.860 –", "Sn2 0.862 -0.862 0.860 +1.78", "C3 -0.266 0.266 -0.265 +0.67", "C4 -1.843 1.843 0.037 +1.12", "C5 0.037 1.844 -1.843 +1.12", "C6 -1.844 -0.037 -1.843 +1.12", "C7 -0.958 0.958 0.943 +1.58", "C8 -0.958 -0.942 -0.957 +1.59", "C9 0.942 0.958 -0.957 +1.59", "C10 -0.891 2.705 -0.890 +1.02", "C11 -2.705 0.891 -0.890 +1.02", "C12 -0.891 0.891 -2.705 +1.02", "C13 -0.215 -1.953 1.954 -0.37", "C14 1.953 0.216 1.954 -0.37", "C15 1.955 -1.955 -0.216 -0.36", "C16 2.737 -0.915 -0.962 +0.80"]}, "references": {"Sn_C(0)": "One Sn lies on a 4-fold site of C, with 4 C at 1.88 Å."}, "primitive_cell_Å": ["0.0000 1.7799 -1.7799", "-1.7799 -1.7799 0.0000", "0.0000 1.7799 1.7799"], "supercell_matrix": [[-3, 0, 3], [-3, 0, -3], [-3, -6, -3]], "nearest_image_Å": 10.7}, "run_times": ["r²SCAN relaxation in VASP, with core levels and a triplet's single point, 2 runs (216 to 217 atoms): 271 to 354 s each on 16 vCPUs (AMD EPYC).", "r²SCAN relaxation of the perfect cell in VASP, with core levels and Bader charges (216 atoms): 156 s on 16 vCPUs (AMD EPYC).", "r²SCAN single point in VASP, and its Bader charges in critic2 (216 atoms): 141 s on 16 vCPUs (AMD EPYC).", "r²SCAN single points without a core hole and with each, in VASP, from a semilocal warm-up, 3 runs (216 to 217 atoms): 201 to 394 s each on 16 vCPUs (AMD EPYC).", "HSE06 single point without a core hole, in VASP, from a semilocal warm-up, 3 runs (216 to 217 atoms): 372 to 408 s each on 16 vCPUs (AMD EPYC).", "HSE06 single point with a core hole, in VASP, from a semilocal warm-up, 5 runs (216 to 217 atoms): 295 to 444 s each on 16 vCPUs (AMD EPYC).", "PBEsol single points without a core hole and with each, in VASP, from a semilocal warm-up, 3 runs (216 to 217 atoms): 156 to 247 s each on 16 vCPUs (AMD EPYC, Intel Xeon).", "PBEsol single point without a core hole, in VASP, from a semilocal warm-up (216 atoms): 80 s on 16 vCPUs (AMD EPYC)."]}